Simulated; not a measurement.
{"formula": "LaAsS", "space_group": "Pnma", "property": "dilute substitutional solute", "of": {"solute": "P"}, "method": {"name": "r²SCAN supercell, relaxed in a fixed cell and corrected for its strain", "program": "dft", "known_error": "In pure non-magnetic metals, plain r²SCAN missed 22 measured heats of solution by 0.13 eV on average and up to 0.5, 32 changes of volume by 0.6 Å³ and up to 3.8, with transition metals' the worst, and 18 bindings with a vacancy by 0.07 eV and up to 0.2, and all three heats at saturation were 0.3 to 0.7 eV too high; no compound was checked."}, "notes": ["One atom of P took the place of one of As or S or La in a supercell of 96 atoms that repeats every 11.4 Å, and the atoms were relaxed in the fixed cell. Each of three unlike sites was calculated."], "caution": "Some of these results are doubtful; see the notes after them.", "values": {"replaces": "As", "heat_of_solution_from_its_element_eV": -0.23, "chemical_potential_of_the_replaced_atom_for_that_heat_from_its_element_eV": -0.42, "heat_of_solution_at_saturation_eV": 0.19, "change_of_volume_Å3_per_solute_atom": -2.2}, "structure": {"cell": {"a": 17.784, "b": 3.975, "c": 4.083}, "sites": [["La", "4c", 0.1464, 0.25, 0.2305], ["As", "4c", 0.0025, 0.25, 0.6965], ["S", "4c", 0.3142, 0.25, 0.2335]], "relaxed_in": "r²SCAN", "starting_structure": "a calculated one from the Materials Project"}, "ground_state": {"method": "r²SCAN", "program": "dft", "energy_above_hull_meV_per_atom": 0, "magnetic_order": "none"}, "notes_on_the_results": {"notes": ["Its heat of solution on As is −0.23 eV, counted from black P (space group Cmce; measured enthalpies usually start from red P or else from white P, which lies higher), so dissolving it gives off heat. That is for the growth of the host that favours the solute most, with a chemical potential, counted from the element at 0 K, of −0.42 eV for As, in equilibrium with solid La₂S₃ from the Materials Project and solid LaAs from the Materials Project. The heat would be 1.01 eV on S and 2.60 eV on La, in the growth that favours each. So those differences needn't be site preferences. The P prefers the site of As to that of S by 1.24 eV where the host is grown poorest in As, the site of As to that of S by 0.85 eV where it is poorest in S, and the site of As to that of S by 1.67 eV where it is poorest in La. At saturation the heat on As is 0.19 eV, with chemical potentials, counted from the elements at 0 K, of 0.00 eV for P and 0.00 eV for As, in equilibrium with solid LaPS from the Materials Project. The higher the heat at saturation, the less dissolves.", "With the P on As, relaxing moves the nearest atoms: 2 As by 0.07 Å inwards. The P ends 0.08 Å off the site, and as nearest neighbours has 2 As at 2.44 Å. By the cell's stress and the host's bulk modulus, each atom of P would shrink the crystal by 2.2 Å³, or 9% of a mean atom's volume. This state has no moments, and no run started with one on the solute.", "On S the P would change the volume by +3.4 Å³, and has 5 La at 2.90 to 3.00 Å. On La it would change the volume by +0.7 Å³, ends 0.93 Å off the site, and has 2 S at 2.19 Å and 1 As at 2.39 Å.", "No site between the atoms was calculated. Each cell was relaxed again after the P had been pushed 0.3 Å off its place, so that no symmetry could hold it. That gained no more than 0.02 eV. A lower form may still have been missed. Zero-point motion and the entropy of vibrations are left out.", "Only the neutral solute was calculated. The host's bands only touch or overlap slightly, so the real crystal may have a gap, and a charged solute may then cost less.", "The remaining notes are on the crystal's structure and ground state.", "Learned potentials relaxed some other structures of this formula and put them higher, and DFT didn't calculate them, so one may still be lower.", "The ground state's bands, in r²SCAN, touch or overlap only slightly, and that functional can close a real gap."]}, "run_times": {"this_property": ["Choice of a supercell: 3 s on 16 vCPUs (AMD EPYC).", "r²SCAN single point, 3 runs (12 atoms, 256 k-points): 28 to 30 s each on 4 vCPUs (AMD EPYC), summing to 86 s.", "r²SCAN single point, 6 runs (96 atoms): from 51 s (4 k-points, spin-polarised) to 3.2 min (32 k-points) on 16 vCPUs (AMD EPYC), summing to 12 min.", "r²SCAN relaxation in a fixed cell, 9 runs (96 atoms, 4 k-points): from 37 s (5 steps) to 86 s (7 steps) on 16 vCPUs, summing to 8.9 min.", "Together these used 5.7 vCPU-hours.", "Its runs, timed or not, include those on the perfect crystal, but not any shared ones behind its elements' energies and its competing phases."]}}